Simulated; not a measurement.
{"formula": "Fe3Ni", "space_group": "Fm-3m", "property": "plasma frequency and Fermi velocity", "method": {"name": "r²SCAN", "program": "The DFT code and BoltzTraP2 26.3.1", "known_error": "In our tests on 28 metals, its plasma frequencies missed the measured ones by 13% in the median and were mostly too high, most of all in the magnets Fe and FeSn, at 1.7 and 2.6 times the measured."}, "notes": ["BoltzTraP2 interpolated the bands from 145 irreducible k-points. The sums over the Fermi surface are at 300 K, without spin–orbit coupling. The plasma frequency is Drude's, unscreened. All electrons are taken to have one mean free path λ, which isn't calculated. Correlations that make electrons heavier are left out.", "These are the figures of the magnetic order that is given, and can change much with that order.", "The remaining notes are on the crystal's structure and ground state.", "r²SCAN puts the magnetic metals Cr, Fe and Co too low in energy beside many of their compounds, so one that has been made can seem unstable, most of all where that element is among its competing phases.", "r²SCAN can give a metal moments that are too large, or that the real one lacks, and can choose the wrong order."], "values": {"plasma_frequency_eV": 6.72, "rms_fermi_velocity_1e5_m_per_s": 5.27, "resistivity_times_mean_free_path_1e-16_ohm_m2": 8.56, "spin_polarisation_of_current_percent": 80}, "structure": {"cell": {"a": 5.704}, "sites": [["Fe", "4a", 0, 0, 0], ["Fe", "8c", 0.25, 0.25, 0.25], ["Ni", "4b", 0.5, 0.5, 0.5]], "relaxed_in": "r²SCAN", "starting_structure": "a calculated one from the Open Quantum Materials Database"}, "ground_state": {"method": "r²SCAN", "program": "dft", "energy_above_hull_meV_per_atom": 27, "magnetic_order": "ferromagnetic"}, "notes_on_the_results": {"notes": ["The mean plasma frequency is 6.39 eV for the majority spin and 2.11 eV for the minority spin, which add in squares. In these sums the two spins have 0.14 and 0.59 states per eV and atom, with root-mean-square velocities of 11.5 and 1.84 × 10⁵ m/s. With one relaxation time, the current's spin polarisation is 80%, in favour of the majority spin."]}, "run_times": {"this_property": ["r²SCAN single point with band energies, 3 runs (4 atoms, 17×17×17 k-mesh, spin-polarised): from 17 s (bands at 72 k-points) to 25 s (bands at 320 k-points) on 4 vCPUs (AMD EPYC), summing to 62 s.", "BoltzTraP2, band interpolation and Boltzmann transport, 2 runs (4 atoms, 7 bands): 19 s (72 irreducible k-points) and 22 s (145 irreducible k-points) on 4 vCPUs (Intel Xeon).", "Together these used 6.9 vCPU-minutes."]}}